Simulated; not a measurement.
{"formula": "NaBa3US6", "space_group": "R-3c", "property": "band gap", "method": {"name": "HSE06, without phonons or spin–orbit coupling", "program": "dft", "known_error": "We have no test on such magnets, and in our tests on four magnetic dioxides of actinides HSE06 missed the measured gap by 0.3 eV on average."}, "notes": ["Spin–orbit coupling, which is left out, splits a partly filled f shell, and may change this gap markedly.", "Coordinates of k are in the reciprocal axes of the conventional cell.", "The remaining notes are on the crystal's structure and ground state.", "A partly filled 5f shell has several states in r²SCAN, and a calculation can end in one that is up to 0.1 eV per atom above the lowest, with another gap and another ranking of the magnetic orders.", "The ground state's moments on uranium are the spins alone, without the orbital moments that spin–orbit coupling brings. The real moments on uranium, and their order, may be quite different, or they may vanish.", "r²SCAN puts the filled 5f levels of uranium too high and the empty ones too low, so the real gap may be much wider than r²SCAN's.", "r²SCAN+rVV10 can choose the wrong magnetic order, or give one to a crystal that really has none."], "values": {"band_gap_eV": 2.72, "gap_type": "direct", "valence_top_at": "zone-boundary point k = (0.5, 0.5, 0)", "conduction_bottom_at": "zone-boundary point k = (0.5, 0.5, 0)", "least_direct_gap_eV": 2.72, "band_gap_with_spin_orbit_eV": null}, "structure": {"cell": {"a": 12.177, "c": 14.316}, "sites": [["Na", "6a", 0, 0, 0.25], ["Ba", "18e", 0.371, 0, 0.25], ["U", "6b", 0, 0, 0], ["S", "36f", 0.026, 0.186, 0.3932]], "relaxed_in": "r²SCAN+rVV10", "starting_structure": "a guess, made by putting other elements into another crystal's structure, and relaxing or resizing it with learned potentials"}, "ground_state": {"method": "r²SCAN+rVV10", "program": "dft", "energy_above_hull_meV_per_atom": 0, "band_gap_eV": 1.5, "band_gap_with_spin_orbit_eV": 1.26, "magnetic_order": "antiferromagnetic"}, "notes_on_the_results": {"notes": ["HSE06 with spin–orbit coupling isn't set up here for magnets. The change that the coupling makes in r²SCAN+rVV10 would leave a gap of 2.48 eV, but what it does to this partly filled shell there needn't hold in HSE06.", "The remaining notes are on the crystal's structure and ground state.", "The spins lie 7.2 Å or more apart and hardly couple, so they would be paramagnetic at all but the lowest temperatures."]}, "run_times": {"this_property": ["HSE06 single point with band energies (22 atoms, 3×3×3 k-mesh, bands at 4 k-points, spin-polarised): 14 min on 16 vCPUs (Intel Xeon).", "HSE06 single point with band energies (22 atoms, 3×3×3 k-mesh, bands at 4 k-points, spin-polarised): 8.2 min on 32 vCPUs (Intel Xeon).", "PBEsol+U single point, 2 runs (22 atoms, 4 k-points, spin-polarised): 15 to 19 s each on 4 vCPUs (Intel Xeon).", "PBEsol+U search for the lowest filling of the orbitals (22 atoms, 4 k-points, spin-polarised, light settings): 19 s on 4 vCPUs (Intel Xeon).", "Together these used 8.3 vCPU-hours."]}}